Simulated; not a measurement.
{"material": "amorphous SiO₂/largely crystalline HfO₂ with an oxide layer of 50% La and 50% Mg", "family": "dipole layers between amorphous silica and largely crystalline hafnia", "design": {"dopant": "La", "codopant": "Mg", "share": 50}, "added_cations_1e14_per_cm2": {"La": 3.63, "Mg": 3.63}, "method": "Learned potentials made this structure. NEP89 quenched the two films, and PET-MAD relaxed them, and then, with every mass set to 25 u, melted the middle of the stack at 5000 K, held it at 3200 K for 4.5 ps, cooled it to 1400 K in 9 ps and then to 100 K, and relaxed it. r²SCAN at 500 eV (PAW, Γ point, dipole correction) then relaxed it for up to 12 steps, towards 0.12 eV/Å. Atoms tagged 0 stayed where the potentials put them, and those tagged 2 moved as one body. The undoped stacks' and crystalline oxides' values were calculated beforehand in the DFT code, with the same PAW files. A threshold shift is the vacuum step of a blank, which is the same stack with a layer of HfO₂, less this stack's.", "check_against_measurements": "This method missed its check: for six elements, differences between mean shifts were 0.32 V off, where 0.25 was allowed and predicting no change gives 0.44. That supports a large change's direction, and not its size. The other quantities are unchecked.", "limits": "There is no silicon channel, gate metal or fixed charge, and the layer was put at the interface by hand. The potentials have no explicit long-range electrostatics. PET-MAD's energies favour large dipoles more than r²SCAN's do, so it probably exaggerates differences between layers. The slab's free faces can set its gap. The melt's height is fixed by an assumed volume for each oxide, which the added thickness mostly repeats.", "note": "This is one small glass. Its step scatters from glass to glass by 0.6 to 1.2 V, depending on the layer, so only the mean of many is a prediction. A state's shares are as the DFT code divides it among the atoms, and another division would give other shares.", "zero_of_the_shifts": "The blank only adds HfO₂ to HfO₂, which should shift nothing, yet its vacuum step lies 0.26 ± 0.05 V from that of the stack with no layer, for an unknown cause. So the zero of these shifts is unsure by about that much, and those from the blank were mostly more negative than the measured ones.", "threshold_shift_of_all_cells_V": {"mean": -0.512, "standard_error": 0.077, "cells": 128, "mean_from_the_stack_with_no_layer": -0.247}, "r2SCAN": {"vacuum_step_hafnia_less_silica_eV": 0.165, "slab_gap_eV": 3.353, "highest_filled_state_shares": {"O": 0.93, "Si": 0.0, "Hf": 0.04, "La": 0.01, "Mg": 0.01}, "lowest_empty_state_shares": {"O": 0.61, "Si": 0.37, "Hf": 0.0, "La": 0.02, "Mg": 0.01}, "threshold_shift_V": -1.582, "largest_force_left_eV_per_angstrom": 0.258, "dopants": {"La": {"effective_coordination_number": 4.61, "oxygen_bond_angstrom": 2.385, "share_of_its_oxygens_on_Si": 0.56, "share_of_its_oxygens_on_Hf": 0.44}, "Mg": {"effective_coordination_number": 3.84, "oxygen_bond_angstrom": 1.979, "share_of_its_oxygens_on_Si": 0.5, "share_of_its_oxygens_on_Hf": 0.5}}, "Si_O_Si_bridges": 41, "oxygens_on_one_Si": 14, "O_O_bonds": 0}, "structure_from_the_learned_potentials": {"cell_angstrom": [10.5, 10.5, 29.0], "elements": "O O O O O O Si O O O O O Si Si O O Si O O Si O O Si Si O O O Si O Si Si O O O O O Si O O O Si O O Si Si Si O Si Si Si Si Si O O Si Si O O O O O Si O O Si O O O O O O O Hf O Hf Hf O Hf Hf Hf O Hf O O O O O O O Hf Hf O Hf Hf O O O O Hf O O O Hf O O O O Hf O O O O O Hf O O O Hf Hf Hf O Hf O O O Hf Hf O O O O O O O O O O Hf Hf O O O Hf O La Mg O La O O La O Mg Mg O O O Mg O La O O", "tags": "110111010000111101000011111101010110011010100010111110011111100110000001211121212222122121212111212211212112111221112111122221221122122221211122111111111111111111", "positions_angstrom": [[8.507, 3.839, 11.643], [2.92, 9.833, 13.674], [5.738, 10.232, 6.393], [5.799, 3.216, 14.859], [4.474, 2.506, 12.679], [4.796, 1.435, 10.422], [6.43, 6.566, 7.622], [9.245, 7.814, 11.07], [1.25, 0.537, 7.506], [0.655, 1.933, 5.386], [3.642, 8.702, 6.831], [6.142, 5.999, 9.143], [5.135, 4.564, 9.565], [4.336, 8.115, 10.572], [10.09, 1.294, 9.153], [5.579, 10.152, 13.606], [0.728, 7.141, 8.022], [2.359, 2.034, 9.39], [9.621, 7.134, 5.476], [8.644, 1.46, 8.361], [10.139, 5.967, 7.78], [3.02, 0.403, 5.713], [4.539, 3.583, 13.925], [0.313, 1.423, 12.422], [7.401, 6.427, 13.644], [0.138, 0.962, 13.943], [6.982, 8.136, 15.697], [3.689, 5.532, 11.969], [0.461, 9.756, 5.281], [5.509, 2.454, 11.47], [0.999, 1.764, 8.543], [3.829, 4.982, 10.41], [2.16, 6.698, 7.37], [0.958, 7.304, 9.633], [0.208, 4.612, 14.129], [4.944, 6.432, 6.907], [1.363, 0.512, 5.89], [7.89, 2.298, 9.531], [0.053, 5.775, 11.698], [7.773, 0.113, 8.134], [3.937, 1.805, 9.086], [8.379, 9.39, 5.964], [2.285, 5.081, 12.529], [7.14, 9.61, 7.021], [4.124, 10.233, 6.771], [3.674, 7.267, 7.542], [6.002, 3.842, 10.753], [10.28, 2.947, 6.371], [0.268, 7.356, 11.129], [7.988, 7.103, 14.981], [2.259, 9.6, 12.172], [8.286, 2.36, 11.15], [1.436, 6.993, 16.153], [0.056, 8.493, 7.427], [9.87, 8.713, 5.974], [4.372, 9.801, 14.632], [1.411, 0.417, 11.738], [1.248, 8.285, 12.103], [4.637, 3.283, 8.606], [4.761, 4.962, 13.043], [3.966, 7.094, 11.789], [9.252, 5.818, 6.424], [8.962, 2.128, 6.909], [5.856, 8.579, 10.698], [0.751, 4.571, 12.631], [9.746, 4.379, 5.78], [3.961, 7.389, 9.137], [6.796, 8.162, 7.685], [7.65, 5.815, 6.829], [4.055, 0.388, 8.264], [0.745, 3.134, 7.686], [3.418, 9.42, 11.018], [5.167, 6.739, 22.189], [0.023, 4.847, 17.262], [5.058, 0.498, 18.099], [8.761, 5.818, 18.076], [5.166, 2.855, 23.662], [6.943, 8.062, 19.579], [3.416, 4.151, 23.292], [1.787, 0.836, 18.271], [1.667, 2.855, 23.665], [6.918, 9.402, 23.29], [10.417, 0.372, 21.904], [6.917, 2.901, 21.708], [8.332, 5.765, 15.997], [5.169, 8.107, 23.66], [5.166, 0.047, 23.714], [3.293, 10.111, 18.937], [3.415, 2.9, 21.708], [1.638, 6.127, 17.897], [3.417, 9.401, 23.29], [1.404, 4.537, 19.706], [6.914, 4.151, 23.292], [10.324, 3.224, 19.622], [5.392, 1.365, 19.97], [3.644, 2.143, 18.011], [3.417, 0.373, 21.901], [6.975, 1.054, 17.881], [8.665, 6.737, 22.19], [10.42, 8.151, 21.704], [1.726, 1.939, 20.063], [8.684, 1.791, 20.046], [10.417, 9.399, 23.291], [3.05, 4.623, 17.81], [3.418, 5.624, 21.903], [8.533, 2.62, 15.468], [6.371, 3.537, 17.488], [1.666, 6.737, 22.188], [1.686, 0.667, 16.345], [9.268, 10.426, 16.406], [8.553, 4.209, 19.237], [8.667, 8.106, 23.661], [8.666, 0.048, 23.719], [6.778, 2.846, 19.397], [5.116, 3.99, 19.78], [1.7, 7.349, 19.834], [10.418, 2.899, 21.71], [5.291, 7.422, 16.694], [10.199, 8.4, 19.648], [3.222, 3.495, 19.627], [10.193, 7.234, 18.061], [5.168, 1.488, 22.19], [3.418, 8.15, 21.706], [1.666, 5.297, 23.716], [5.166, 5.297, 23.717], [4.505, 3.828, 16.695], [1.667, 1.487, 22.192], [8.668, 2.856, 23.665], [3.329, 3.527, 14.985], [5.16, 7.164, 20.17], [8.663, 5.297, 23.718], [6.915, 5.623, 21.903], [3.505, 7.23, 17.866], [6.92, 8.152, 21.705], [1.666, 8.105, 23.659], [6.919, 0.375, 21.902], [1.668, 0.046, 23.718], [3.57, 8.227, 19.543], [10.416, 4.151, 23.294], [5.205, 5.58, 16.12], [5.527, 8.999, 18.358], [8.655, 6.879, 20.067], [8.669, 1.488, 22.193], [10.414, 5.623, 21.904], [7.412, 0.672, 15.408], [5.908, 10.172, 11.736], [9.369, 1.284, 11.662], [0.567, 9.297, 15.526], [9.494, 7.655, 14.756], [0.773, 2.993, 12.173], [0.252, 2.602, 15.678], [4.25, 8.336, 15.278], [8.965, 0.52, 18.35], [7.298, 4.072, 15.73], [6.966, 6.773, 18.058], [0.488, 9.933, 18.745], [8.444, 9.393, 19.402], [10.443, 5.99, 15.43], [4.765, 0.256, 15.978], [7.855, 6.081, 11.551], [0.046, 2.051, 18.051], [6.876, 1.636, 11.831]]}, "structure_after_r2SCAN": {"cell_angstrom": [10.5, 10.5, 29.0], "elements": "O O O O O O Si O O O O O Si Si O O Si O O Si O O Si Si O O O Si O Si Si O O O O O Si O O O Si O O Si Si Si O Si Si Si Si Si O O Si Si O O O O O Si O O Si O O O O O O O Hf O Hf Hf O Hf Hf Hf O Hf O O O O O O O Hf Hf O Hf Hf O O O O Hf O O O Hf O O O O Hf O O O O O Hf O O O Hf Hf Hf O Hf O O O Hf Hf O O O O O O O O O O Hf Hf O O O Hf O La Mg O La O O La O Mg Mg O O O Mg O La O O", "tags": "110111010000111101000011111101010110011010100010111110011111100110000001211121212222122121212111212211212112111221112111122221221122122221211122111111111111111111", "positions_angstrom": [[8.472, 4.048, 11.432], [2.829, 10.188, 13.395], [5.738, 10.232, 6.393], [5.725, 3.464, 14.905], [4.421, 2.616, 12.76], [4.768, 1.48, 10.472], [6.43, 6.566, 7.622], [9.194, 8.019, 10.833], [1.25, 0.537, 7.506], [0.655, 1.933, 5.386], [3.642, 8.702, 6.831], [6.142, 5.999, 9.143], [5.093, 4.591, 9.572], [4.269, 8.231, 10.515], [10.082, 1.294, 9.134], [5.478, 10.399, 13.351], [0.728, 7.141, 8.022], [2.366, 2.054, 9.358], [9.621, 7.134, 5.476], [8.644, 1.46, 8.361], [10.139, 5.967, 7.78], [3.02, 0.403, 5.713], [4.432, 3.764, 13.961], [0.26, 1.608, 12.249], [7.246, 6.559, 13.425], [0.131, 1.103, 13.745], [6.801, 8.455, 15.311], [3.633, 5.674, 11.917], [0.461, 9.756, 5.281], [5.432, 2.537, 11.54], [0.999, 1.764, 8.543], [3.79, 5.07, 10.372], [2.16, 6.698, 7.37], [0.989, 7.376, 9.598], [0.093, 4.863, 13.983], [4.944, 6.432, 6.907], [1.363, 0.512, 5.89], [7.832, 2.346, 9.449], [-0.047, 5.988, 11.598], [7.773, 0.113, 8.134], [3.944, 1.813, 9.096], [8.379, 9.39, 5.964], [2.194, 5.272, 12.414], [7.14, 9.61, 7.021], [4.124, 10.233, 6.771], [3.674, 7.267, 7.542], [5.928, 3.891, 10.774], [10.28, 2.947, 6.371], [0.202, 7.553, 11.032], [7.84, 7.416, 14.671], [2.152, 9.819, 11.957], [8.21, 2.544, 11.062], [1.239, 7.162, 15.89], [0.056, 8.493, 7.427], [9.87, 8.713, 5.974], [4.233, 10.122, 14.358], [1.309, 0.622, 11.463], [1.14, 8.509, 11.996], [4.627, 3.298, 8.613], [4.676, 5.078, 12.992], [3.935, 7.232, 11.749], [9.252, 5.818, 6.424], [8.962, 2.128, 6.909], [5.791, 8.703, 10.579], [0.661, 4.779, 12.502], [9.746, 4.379, 5.78], [3.961, 7.389, 9.137], [6.796, 8.162, 7.685], [7.65, 5.815, 6.829], [4.055, 0.388, 8.264], [0.745, 3.134, 7.686], [3.274, 9.507, 10.799], [4.99, 7.117, 21.812], [-0.256, 4.894, 17.309], [4.817, 0.89, 17.814], [8.365, 5.945, 17.842], [4.989, 3.233, 23.285], [6.775, 8.472, 19.225], [3.239, 4.529, 22.915], [1.584, 1.062, 17.952], [1.49, 3.234, 23.288], [6.741, 9.78, 22.913], [10.24, 0.75, 21.527], [6.739, 3.279, 21.331], [8.284, 6.147, 15.7], [4.992, 8.485, 23.283], [4.989, 0.425, 23.337], [3.133, 10.433, 18.682], [3.237, 3.278, 21.33], [1.463, 6.368, 17.645], [3.24, 9.779, 22.913], [1.322, 4.843, 19.466], [6.737, 4.529, 22.915], [10.199, 3.612, 19.193], [5.198, 1.798, 19.65], [3.38, 2.38, 17.686], [3.24, 0.751, 21.524], [6.682, 1.688, 17.501], [8.487, 7.115, 21.813], [10.243, 8.53, 21.327], [1.528, 2.247, 19.69], [8.502, 2.086, 19.642], [10.24, 9.777, 22.914], [2.861, 4.903, 17.492], [3.241, 6.002, 21.526], [8.456, 2.93, 14.888], [6.923, 4.383, 17.271], [1.489, 7.115, 21.811], [1.572, 0.938, 16.034], [8.976, 10.778, 16.078], [8.42, 4.59, 19.34], [8.49, 8.484, 23.284], [8.489, 0.426, 23.342], [6.786, 3.204, 19.049], [4.951, 4.278, 18.865], [1.508, 7.632, 19.497], [10.24, 3.277, 21.333], [5.131, 7.82, 16.402], [10.01, 8.618, 19.208], [3.014, 3.739, 19.254], [9.918, 7.374, 17.706], [4.991, 1.866, 21.813], [3.241, 8.528, 21.328], [1.489, 5.675, 23.338], [4.989, 5.675, 23.34], [4.639, 4.309, 16.708], [1.489, 1.865, 21.815], [8.491, 3.234, 23.288], [3.265, 3.807, 15.026], [4.995, 7.512, 19.792], [8.486, 5.675, 23.341], [6.738, 6.001, 21.526], [3.322, 7.531, 17.54], [6.743, 8.53, 21.328], [1.489, 8.484, 23.282], [6.742, 0.753, 21.525], [1.49, 0.425, 23.341], [3.378, 8.537, 19.198], [10.238, 4.529, 22.917], [5.086, 5.965, 15.862], [5.359, 9.4, 18.008], [8.415, 7.239, 19.711], [8.491, 1.867, 21.816], [10.237, 6.002, 21.527], [7.183, 1.078, 15.014], [5.982, 10.312, 11.542], [9.298, 1.472, 11.546], [0.324, 9.565, 15.405], [9.32, 7.995, 14.344], [0.693, 3.196, 12.05], [0.15, 2.832, 15.408], [4.052, 8.661, 14.988], [8.729, 0.884, 17.972], [7.364, 4.456, 15.269], [6.767, 7.197, 17.715], [0.438, 9.958, 18.096], [8.323, 9.746, 18.985], [10.217, 6.322, 15.163], [4.614, 0.586, 15.672], [7.803, 6.292, 11.348], [-0.162, 2.217, 17.738], [6.861, 1.803, 11.839]]}, "run_times": ["melt and quench of 2 cells with the learned potential PET-MAD, 64 runs (162 atoms): 2,331 to 4,431 s each on 4 vCPUs (AMD EPYC, Intel Xeon).", "r²SCAN relaxation, 128 runs (162 atoms): 132 to 919 s each on 16 vCPUs (AMD EPYC, Intel Xeon).", "HSE06 single point, 4 runs (162 atoms): 407 to 680 s each on 16 vCPUs (AMD EPYC, Intel Xeon)."]}